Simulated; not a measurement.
{"formula": "C14H9ClN2", "space_group": "P2_1", "property": "effective masses", "method": {"name": "r²SCAN+rVV10 without spin–orbit coupling or phonons, as the bare bands' conductivity masses, averaged over each edge's carriers at 300 K", "program": "The DFT code and BoltzTraP2 26.3.1"}, "notes": ["A carrier's mass is the harmonic mean over directions.", "The distance to the next band is the least at one k-point, among the states within 0.1 eV of the edge.", "A density-of-states mass gives the effective density of states at 300 K, and can lie under the conductivity mass where a band isn't parabolic.", "Values are capped at 50 mₑ. A heavier mass is only rough, and the interpolation's noise can make it far too light.", "Coordinates of k are in the reciprocal axes of the conventional cell.", "The remaining notes are on the crystal's structure and ground state.", "In a crystal of molecules, the gap in r²SCAN+rVV10 was typically 35 to 45% narrower than by G₀W₀ in our tests."], "structure": {"cell": {"a": 9.313, "b": 4.698, "c": 12.283, "beta": 103.81}, "sites": [["C", "2a", 0.0224, 0, 0.3782], ["C", "2a", 0.0524, 0.7354, 0.8255], ["C", "2a", 0.0938, 0.9171, 0.2923], ["C", "2a", 0.0964, 0.8672, 0.9314], ["C", "2a", 0.1224, 0.8171, 0.7393], ["C", "2a", 0.205, 0.0705, 0.951], ["C", "2a", 0.2115, 0.6997, 0.312], ["C", "2a", 0.2333, 0.0277, 0.7599], ["C", "2a", 0.2551, 0.553, 0.4139], ["C", "2a", 0.273, 0.1487, 0.8646], ["C", "2a", 0.2831, 0.6371, 0.2267], ["C", "2a", 0.3663, 0.3489, 0.4291], ["C", "2a", 0.3936, 0.4335, 0.2422], ["C", "2a", 0.4359, 0.2879, 0.3436], ["H", "2a", 0.0429, 0.8081, 0.9974], ["H", "2a", 0.0541, 0.9047, 0.4612], ["H", "2a", 0.2032, 0.596, 0.4824], ["H", "2a", 0.2376, 0.1736, 0.0321], ["H", "2a", 0.2512, 0.7514, 0.1482], ["H", "2a", 0.2855, 0.0882, 0.6934], ["H", "2a", 0.3988, 0.2352, 0.508], ["H", "2a", 0.4481, 0.3898, 0.1753], ["H", "2a", 0.4779, 0.6277, 0.6448], ["N", "2a", 0.0552, 0.0357, 0.192], ["N", "2a", 0.0824, 0.6925, 0.6366], ["Cl", "2a", 0.4103, 0.4059, 0.8943]], "relaxed_in": "r²SCAN+rVV10", "starting_structure": "a measured one from the Crystallography Open Database"}, "values": {"electron_mass_mₑ": 12, "electron_masses_by_direction_mₑ": {"along b": 5.1, "at 2° from a": 23, "at 2° from the normal to the ab plane": "over 50"}, "electron_density_of_states_mass_mₑ": 7.9, "effective_density_of_conduction_states_at_300_K_per_cm3": 5.6e+20, "conduction_bottom_at": "Γ", "distance_to_the_next_conduction_band_eV": 0.02, "hole_mass_mₑ": 5.7, "hole_masses_by_direction_mₑ": {"along b": 2.9, "at 14° from the normal to the bc plane": 6.5, "at 14° from c": 40}, "hole_density_of_states_mass_mₑ": 11, "effective_density_of_valence_states_at_300_K_per_cm3": 9.2e+20, "valence_top_at": "near k = (0.29, 0.37, −0.53)", "distance_to_the_next_valence_band_eV": 0.0}, "ground_state": {"method": "r²SCAN+rVV10", "program": "dft", "energy_above_hull_meV_per_atom": 263, "magnetic_order": "none"}, "notes_on_the_results": {"notes": ["Electrons, whose edge lies at Γ: 5.06 mₑ along b, 22.9 at 2° from a and 57 at 2° from the normal to the ab plane, with a harmonic mean of 11.6. Their density-of-states mass, with all bands and valleys, is 7.91 mₑ. At the edge's own wavevector, the next band lies 0.19 eV higher. Among the states within 0.1 eV of the edge, that vertical distance falls to about 0.02 eV.", "The remaining notes are on the crystal's structure and ground state.", "Its volume ends 6% smaller than in the measured structure from which it began. The calculation leaves out thermal and zero-point expansion."], "on_the_method": {"known_error": "We have no test on crystals of molecules or on bands as narrow as its electrons' and holes', whose masses depend strongly on the functional, and whose real carriers often hop as small polarons."}}, "run_times": {"this_property": ["r²SCAN+rVV10 single point with band energies, 6 runs (52 atoms, 18 k-points): from 8 s (bands at 2 k-points) to 1.8 min (bands at 320 k-points) on 16 vCPUs (AMD EPYC), summing to 6.3 min.", "BoltzTraP2, band interpolation and Boltzmann transport (52 atoms, 6 bands, 492 irreducible k-points): 4 s on 4 vCPUs (AMD EPYC).", "Together these used 1.7 vCPU-hours."]}}